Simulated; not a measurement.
{"formula": "Bi2Si3O9", "space_group": "P6_3/m", "property": "phonon spectrum", "method": {"name": "harmonic phonons by finite displacements in r²SCAN", "program": "The DFT code for the forces and phonopy 4.13 for the interpolation, with our own scripts for the force constants and sums", "known_error": "In our tests of r²SCAN on insulators without moments, the highest optical frequency at Γ, without any longitudinal shift, was typically 1.3% from the measured one (91 crystals) and the entropy at 298 K 1.2% (62), with nine in ten within about 6 and 4%, but one soft polar mode was 30% too low."}, "notes": ["The force constants are from frozen waves at 4 distinct wavevectors, on a superlattice that is at least 13 Å across.", "The LO–TO splitting is from Born charges and ε∞ found by perturbation theory with r²SCAN.", "The optical frequencies at Γ are without the shift of the longitudinal modes.", "The sums over the modes are given whether or not the crystal survives to each temperature, and leave out anharmonicity and thermal expansion.", "An instability between the calculated wavevectors could be missed, as could a weak one to a uniform strain.", "The Debye temperature is that of a Debye spectrum with the same mean frequency, and can lie far from the usual one, which rests on the sound waves.", "The dispersion's lines are in the reciprocal axes of the conventional cell, and run from Γ up to the wave that doubles the primitive cell. A point with * is interpolated, which is least sure for the lowest branches, and can make a real mode imaginary. At ζ = 0 the longitudinal modes have their shift for that direction.", "The vibrations are calculated without spin–orbit coupling, which can shift them with such heavy atoms.", "The remaining notes are on the crystal's structure and ground state.", "With spin–orbit coupling a gap in r²SCAN is usually too narrow, so it needn't be nearer the real one than the gap without."], "structure": {"cell": {"a": 6.844, "c": 9.51}, "sites": [["Bi", "4f", "1/3", "2/3", 0.0252], ["Si", "6h", 0.2793, 0.0653, 0.25], ["O", "6h", 0.0565, 0.8102, 0.25], ["O", "12i", 0.0787, 0.6632, 0.6086]], "relaxed_in": "r²SCAN", "starting_structure": "a calculated one from the Materials Project"}, "values": {"has_imaginary_modes": false, "highest_frequency_cm-1": 1101, "optical_frequencies_at_gamma_cm-1": [63, 63, 71, 90, 90, 92, 92, 112, 115, 115, 135, 135, 137, 138, 152, 152, 165, 175, 175, 189, 189, 202, 202, 209, 210, 237, 245, 278, 278, 286, 286, 295, 314, 339, 339, 344, 363, 363, 373, 373, 375, 375, 397, 417, 417, 427, 427, 468, 479, 479, 482, 482, 499, 540, 542, 558, 564, 626, 631, 742, 742, 750, 750, 914, 914, 924, 924, 941, 941, 951, 951, 957, 972, 973, 1014, 1024, 1027, 1027, 1030, 1030, 1078], "highest_longitudinal_frequency_at_gamma_cm-1": 1101, "frequencies_at_zone_boundary_cm-1": {"A": [46, 46, 46, 46, 58, 58, 90, 90, 90, 90, 119, 119, 121, 121, 121, 121, 155, 155, 166, 166, 166, 166, 196, 196, 196, 196, 215, 215, 258, 258, 282, 282, 282, 282, 304, 304, 348, 348, 348, 348, 375, 375, 377, 377, 377, 377, 422, 422, 422, 422, 480, 480, 480, 480, 484, 484, 543, 543, 565, 565, 628, 628, 746, 746, 746, 746, 918, 918, 918, 918, 948, 948, 948, 948, 972, 972, 1017, 1017, 1029, 1029, 1029, 1029, 1092, 1092], "M": [52, 54, 56, 61, 64, 65, 80, 84, 92, 102, 104, 112, 113, 117, 129, 136, 159, 166, 171, 172, 173, 182, 194, 194, 196, 203, 207, 213, 217, 232, 253, 264, 275, 280, 294, 326, 340, 351, 358, 363, 364, 368, 377, 380, 394, 414, 432, 432, 452, 461, 464, 474, 474, 485, 503, 503, 514, 545, 551, 554, 625, 627, 736, 740, 747, 766, 914, 915, 941, 941, 945, 945, 950, 954, 970, 971, 990, 1011, 1014, 1024, 1033, 1037, 1039, 1083], "L": [56, 56, 60, 60, 70, 70, 88, 88, 92, 92, 104, 104, 117, 117, 131, 131, 166, 166, 168, 168, 175, 175, 190, 190, 200, 200, 214, 214, 226, 226, 258, 258, 279, 279, 306, 306, 344, 344, 359, 359, 371, 371, 375, 375, 406, 406, 430, 430, 451, 451, 469, 469, 490, 490, 499, 499, 532, 532, 552, 552, 626, 626, 740, 740, 751, 751, 915, 915, 928, 928, 947, 947, 962, 962, 970, 970, 998, 998, 1015, 1015, 1036, 1036, 1068, 1068]}, "dispersion_cm-1": {"(ζ, 0, 0)": {"ζ = 0": [0, 0, 0, 63, 63, 71, 90, 90, 93, 93, 112, 115, 115, 135, 135, 137, 138, 152, 165, 175, 175, 189, 189, 201, 201, 202, 209, 210, 237, 245, 278, 278, 286, 292, 295, 314, 339, 339, 344, 363, 373, 373, 375, 375, 376, 397, 417, 427, 427, 461, 468, 479, 479, 482, 482, 499, 540, 542, 558, 564, 626, 631, 742, 750, 750, 773, 914, 924, 924, 941, 941, 951, 951, 954, 957, 972, 973, 1014, 1024, 1027, 1027, 1030, 1078, 1094], "ζ = 1/4*": [33, 41, 58, 60, 61, 68, 82, 88, 90, 92, 109, 114, 116, 121, 128, 136, 155, 159, 166, 171, 177, 187, 190, 195, 199, 203, 209, 215, 227, 228, 266, 274, 278, 283, 293, 323, 340, 351, 359, 363, 369, 371, 372, 380, 385, 396, 417, 429, 449, 458, 468, 474, 480, 488, 488, 498, 532, 542, 556, 558, 626, 628, 741, 744, 748, 769, 914, 919, 933, 940, 942, 944, 951, 953, 972, 972, 975, 1014, 1016, 1031, 1033, 1037, 1054, 1089], "ζ = 1/2": [52, 54, 56, 61, 64, 65, 80, 84, 92, 102, 104, 112, 113, 117, 129, 136, 159, 166, 171, 172, 173, 182, 194, 194, 196, 203, 207, 213, 217, 232, 253, 264, 275, 280, 294, 326, 340, 351, 358, 363, 364, 368, 377, 380, 394, 414, 432, 432, 452, 461, 464, 474, 474, 485, 503, 503, 514, 545, 551, 554, 625, 627, 736, 740, 747, 766, 914, 915, 941, 941, 945, 945, 950, 954, 970, 971, 990, 1011, 1014, 1024, 1033, 1037, 1039, 1083]}, "(ζ, ζ, 0)": {"ζ = 0": [0, 0, 0, 63, 63, 71, 90, 90, 93, 93, 112, 115, 115, 135, 135, 137, 138, 152, 165, 175, 175, 189, 189, 201, 201, 202, 209, 210, 237, 245, 278, 278, 286, 292, 295, 314, 339, 339, 344, 363, 373, 373, 375, 375, 376, 397, 417, 427, 427, 461, 468, 479, 479, 482, 482, 499, 540, 542, 558, 564, 626, 631, 742, 750, 750, 773, 914, 924, 924, 941, 941, 951, 951, 954, 957, 972, 973, 1014, 1024, 1027, 1027, 1030, 1078, 1094], "ζ = 1/3*": [44, 57, 57, 58, 71, 71, 83, 86, 86, 94, 104, 104, 120, 121, 121, 140, 168, 168, 168, 177, 184, 184, 184, 184, 189, 200, 200, 223, 223, 227, 261, 261, 275, 275, 289, 319, 331, 355, 355, 370, 370, 372, 374, 374, 409, 409, 448, 448, 452, 456, 460, 460, 479, 479, 503, 503, 509, 546, 549, 553, 622, 630, 739, 739, 755, 755, 912, 912, 941, 941, 941, 951, 951, 957, 967, 972, 1006, 1006, 1010, 1015, 1036, 1036, 1062, 1062], "ζ = 1/2": [52, 54, 56, 61, 64, 65, 80, 84, 92, 102, 104, 112, 113, 117, 129, 136, 159, 166, 171, 172, 173, 182, 194, 194, 196, 203, 207, 213, 217, 232, 253, 264, 275, 280, 294, 326, 340, 351, 358, 363, 364, 368, 377, 380, 394, 414, 432, 432, 452, 461, 464, 474, 474, 485, 503, 503, 514, 545, 551, 554, 625, 627, 736, 740, 747, 766, 914, 915, 941, 941, 945, 945, 950, 954, 970, 971, 990, 1011, 1014, 1024, 1033, 1037, 1039, 1083]}, "(0, 0, ζ)": {"ζ = 0": [0, 0, 0, 63, 63, 71, 90, 90, 93, 93, 112, 115, 115, 135, 135, 137, 141, 152, 152, 165, 175, 175, 189, 189, 201, 201, 209, 237, 245, 260, 278, 278, 286, 286, 295, 314, 339, 339, 344, 363, 363, 373, 373, 375, 375, 401, 417, 417, 427, 427, 468, 479, 479, 482, 482, 499, 540, 551, 558, 564, 626, 631, 742, 742, 750, 750, 914, 914, 924, 924, 941, 941, 951, 951, 972, 973, 1014, 1024, 1027, 1027, 1030, 1030, 1078, 1101], "ζ = 1/4*": [24, 24, 33, 59, 59, 69, 90, 90, 92, 92, 113, 115, 115, 130, 130, 131, 145, 157, 157, 163, 173, 173, 192, 192, 200, 200, 210, 226, 252, 260, 279, 279, 285, 285, 298, 311, 342, 342, 354, 357, 357, 376, 376, 376, 376, 393, 418, 418, 426, 426, 473, 480, 480, 481, 481, 494, 540, 547, 562, 565, 627, 630, 743, 743, 749, 749, 915, 915, 922, 922, 944, 944, 950, 950, 972, 973, 1014, 1021, 1027, 1027, 1030, 1030, 1083, 1099], "ζ = 1/2": [46, 46, 46, 46, 58, 58, 90, 90, 90, 90, 119, 119, 121, 121, 121, 121, 155, 155, 166, 166, 166, 166, 196, 196, 196, 196, 215, 215, 258, 258, 282, 282, 282, 282, 304, 304, 348, 348, 348, 348, 375, 375, 377, 377, 377, 377, 422, 422, 422, 422, 480, 480, 480, 480, 484, 484, 543, 543, 565, 565, 628, 628, 746, 746, 746, 746, 918, 918, 918, 918, 948, 948, 948, 948, 972, 972, 1017, 1017, 1029, 1029, 1029, 1029, 1092, 1092]}}, "density_of_states": {"bin_width_cm-1": 100, "percent_of_modes": [12, 18, 12, 12, 12, 6, 2, 5, 0, 13, 9]}, "mean_frequency_cm-1": 456, "mean_frequency_by_element_cm-1": {"Bi": 110, "Si": 591, "O": 487}, "debye_temperature_of_the_mean_frequency_K": 874, "widest_gap_cm-1": 138, "branch_groups": [{"branches": 60, "range_cm-1": [0, 565], "kinetic_energy_percent": {"O": 64, "Bi": 20, "Si": 16}}, {"branches": 2, "range_cm-1": [622, 631], "kinetic_energy_percent": {"O": 56, "Si": 43}}, {"branches": 4, "range_cm-1": [736, 773], "kinetic_energy_percent": {"Si": 58, "O": 42}}, {"branches": 18, "range_cm-1": [911, 1101], "kinetic_energy_percent": {"O": 71, "Si": 29}}], "zero_point_energy_meV_per_atom": 84.7, "vibrational_free_energy_meV_per_atom": {"50 K": 84, "100 K": 82, "200 K": 73, "298 K": 57, "600 K": -25, "1000 K": -185}, "vibrational_entropy_J_per_K_mol_atoms": {"50 K": 1.9, "100 K": 5.6, "200 K": 12.8, "298 K": 18.8, "600 K": 32.5, "1000 K": 44.2}, "isochoric_heat_capacity_J_per_K_mol_atoms": {"50 K": 3.5, "100 K": 7.6, "200 K": 13.3, "298 K": 16.8, "600 K": 21.9, "1000 K": 23.7}, "isochoric_specific_heat_at_298_K_J_per_g_K": 0.365, "mean_on_site_force_constant_N_per_m": {"Bi": 239, "Si": 734, "O": 316}, "rms_displacement_along_one_axis_at_298_K_Å": {"Bi": 0.081, "Si": 0.072, "O": 0.102}, "rms_displacement_along_one_axis_at_0_K_Å": {"Bi": 0.032, "Si": 0.041, "O": 0.06}, "rms_displacement_by_axis_at_298_K_Å": {"Bi": {"c": 0.077, "perpendicular to c": 0.083}, "Si": {"c": 0.08, "perpendicular to c": 0.067}, "O": {"c": 0.113, "perpendicular to c": 0.096}}}, "ground_state": {"method": "r²SCAN", "program": "dft", "energy_above_hull_meV_per_atom": 3, "magnetic_order": "none"}, "notes_on_the_results": {"notes": ["The zone's boundary is listed only where a wave doubles the cell. The softest mode there has 76% of its kinetic energy on Bi and 16% on O, and moves the atoms mostly perpendicular to c. Bi moves furthest.", "The remaining notes are on the crystal's structure and ground state.", "Without spin–orbit coupling, a wide gap in r²SCAN of an oxide of Bi is typically within about 10% of the measured edge of absorption."]}, "run_times": {"this_property": ["r²SCAN single point (28 atoms, 48 k-points): 19 s on 4 vCPUs (AMD EPYC).", "r²SCAN single point, 69 runs: from 10 s (28 atoms, 48 k-points) to 47 s (56 atoms, 24 k-points) on 16 vCPUs (AMD EPYC), summing to 36 min.", "r²SCAN DFPT permittivity and Born charges with their ground state (28 atoms, 48 k-points, further k-points of its own for the field's response): 19 s on 16 vCPUs (AMD EPYC).", "phonopy, phonon spectrum and thermal properties from given force constants (28 atoms): 16 s on 4 vCPUs (Intel Xeon).", "phonopy, phonon density of states from given force constants (28 atoms): 6 s on 4 vCPUs (AMD EPYC).", "phonopy, phonon dispersion from given force constants (28 atoms): 3 s on 4 vCPUs (AMD EPYC).", "Together these used 9.7 vCPU-hours."]}}